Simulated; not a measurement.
{"series": "Pd on Li's site in different crystals", "what_changes": "the host, in order of its band gap", "about": "These values are gathered from the members' own records, and the series may have further members that aren't given here. A pair of members is compared in the methods that have both. The methods disagree on it if two put it in opposite orders, each by more than any stated margin, and it's otherwise too close to tell if one is within that margin. Signs are counted likewise. A percentage is null where the mean size is within the margin. Agreement between methods doesn't show that they're right.", "quantities": [{"quantity": "the donor level, at which it stops being positive, in eV below the conduction-band bottom", "methods_and_checks": ["Each member is one guest atom in a supercell at one k-point, corrected for the cell's size, and usually by a larger cell in r²SCAN, which in narrow gaps has four. With VASP its structures were searched for in PBEsol and relaxed in r²SCAN, with rVV10 where that is named. The hybrids HSE06 and DD-RSH-CAM, in our DFT code, start mainly from those and from each other's, and r²SCAN's levels are set against HSE06's band edges, so the three aren't independent. Spin–orbit coupling is left out. Where an element has several sites, members may be on different ones. A value that isn't settled is left out, and the members' own records have further doubts. On 104 measured levels r²SCAN was 14% of the gap off on average, which passed our mark. It missed on 3d metals on a site and in Ge. On 105 measured levels HSE06 was 13% of the gap off on average, which passed our mark. It missed on 3d metals on a site, on interstitials and in Ge. On 98 measured levels DD-RSH-CAM was 16% of the gap off on average, which passed our mark. It missed on 3d metals on a site, on interstitials, in Ge, on single acceptors, on interstitial hydrogen and on 3d metals. The tests of the method as it's run here weren't blind: the calculation, and our rules for which values count, were refined after results on those cases had been seen, though nothing was fitted to them. In earlier blind tests against measurement, all three passed our mark on hydrogen and missed it on single donors, and r²SCAN passed it on 3d metals and missed it on single acceptors. A level in the gap is never negative, so the tally of signs says nothing here."], "members": [{"member": "LiNbO3 (R3c)", "note": "It is (+1/−1) in r²SCAN.", "r²SCAN": 1.52, "HSE06": 1.64, "DD-RSH-CAM": 1.9}, {"member": "LiTaO3 (R3c)", "r²SCAN": 1.89, "HSE06": 1.97, "DD-RSH-CAM": 2.24}], "agreement": {"margin": 0.05, "all methods": {"on_each_member's_sign": {"agree": 2, "disagree": 0}, "on_each_pair's_order": {"agree": 1, "disagree": 0}}, "HSE06 against r²SCAN": {"on_each_member's_sign": {"agree": 2, "disagree": 0}, "on_each_pair's_order": {"agree": 1, "disagree": 0}, "mean_difference": 0.1, "mean_absolute_difference_as_percent_of_the_mean_size": 5.9, "mean_absolute_difference_in_changes_between_members_as_percent_of_their_mean_size": 10.8}, "DD-RSH-CAM against r²SCAN": {"on_each_member's_sign": {"agree": 2, "disagree": 0}, "on_each_pair's_order": {"agree": 1, "disagree": 0}, "mean_difference": 0.365, "mean_absolute_difference_as_percent_of_the_mean_size": 21.4, "mean_absolute_difference_in_changes_between_members_as_percent_of_their_mean_size": 8.1}}}, {"quantity": "the acceptor level, at which it turns negative, in eV above the valence-band top", "methods_and_checks": ["Each member is one guest atom in a supercell at one k-point, corrected for the cell's size, and usually by a larger cell in r²SCAN, which in narrow gaps has four. With VASP its structures were searched for in PBEsol and relaxed in r²SCAN, with rVV10 where that is named. The hybrids HSE06 and DD-RSH-CAM, in our DFT code, start mainly from those and from each other's, and r²SCAN's levels are set against HSE06's band edges, so the three aren't independent. Spin–orbit coupling is left out. Where an element has several sites, members may be on different ones. A value that isn't settled is left out, and the members' own records have further doubts. On 104 measured levels r²SCAN was 14% of the gap off on average, which passed our mark. It missed on 3d metals on a site and in Ge. On 105 measured levels HSE06 was 13% of the gap off on average, which passed our mark. It missed on 3d metals on a site, on interstitials and in Ge. On 98 measured levels DD-RSH-CAM was 16% of the gap off on average, which passed our mark. It missed on 3d metals on a site, on interstitials, in Ge, on single acceptors, on interstitial hydrogen and on 3d metals. The tests of the method as it's run here weren't blind: the calculation, and our rules for which values count, were refined after results on those cases had been seen, though nothing was fitted to them. In earlier blind tests against measurement, all three passed our mark on hydrogen and missed it on single donors, and r²SCAN passed it on 3d metals and missed it on single acceptors. A level in the gap is never negative, so the tally of signs says nothing here."], "members": [{"member": "LiNbO3 (R3c)", "note": "It is (+1/−1) in r²SCAN.", "r²SCAN": 3.51, "HSE06": 3.81, "DD-RSH-CAM": 4.93}, {"member": "LiTaO3 (R3c)", "r²SCAN": 3.65, "HSE06": 3.86, "DD-RSH-CAM": 4.98}], "agreement": {"margin": 0.05, "all methods": {"on_each_member's_sign": {"agree": 2, "disagree": 0}, "on_each_pair's_order": {"agree": 0, "disagree": 0, "too_close_to_tell": 1}}, "HSE06 against r²SCAN": {"on_each_member's_sign": {"agree": 2, "disagree": 0}, "on_each_pair's_order": {"agree": 0, "disagree": 0, "too_close_to_tell": 1}, "mean_difference": 0.255, "mean_absolute_difference_as_percent_of_the_mean_size": 7.1, "mean_absolute_difference_in_changes_between_members_as_percent_of_their_mean_size": 64.3}, "DD-RSH-CAM against r²SCAN": {"on_each_member's_sign": {"agree": 2, "disagree": 0}, "on_each_pair's_order": {"agree": 0, "disagree": 0, "too_close_to_tell": 1}, "mean_difference": 1.38, "mean_absolute_difference_as_percent_of_the_mean_size": 38.4, "mean_absolute_difference_in_changes_between_members_as_percent_of_their_mean_size": 64.3}}}, {"quantity": "formation energy from the elements at 0 K, with the Fermi level in mid-gap, in eV", "methods_and_checks": ["The guest comes from its element at 0 K, and any atom that it replaces returns to its own, so no compound limits their chemical potentials. The Fermi level is in the middle of HSE06's gap, and each method has its own lowest charge there. The elements have r²SCAN's structures and magnetic orders in each method, but for weak moments and moves worth under 0.05 eV, and any change that r²SCAN found in a larger supercell is added in each. Unless it's noted otherwise, the r²SCAN and rev-vdW-DF2 values are VASP's, shifted by our DFT code's difference from it on single points in r²SCAN. The HSE06 value comes from the same code and supercells as its levels, with no dispersion forces. The rev-vdW-DF2 value comes from single points in VASP on r²SCAN's structures and spins, at each charge within 0.5 eV of the lowest in r²SCAN. HSE06's and rev-vdW-DF2's formation energies haven't been checked against measurements."], "members": [{"member": "LiNbO3 (R3c)", "r²SCAN": 4.05, "rev-vdW-DF2": 4.17}, {"member": "LiTaO3 (R3c)", "note": "HSE06's value rests on elemental Pd, and a hybrid is poorly suited to a metal with partly filled d bands.", "r²SCAN": 4.56, "HSE06": 4.27, "rev-vdW-DF2": 4.91}], "agreement": {"margin": 0.1, "all methods": {"on_each_member's_sign": {"agree": 2, "disagree": 0}, "on_each_pair's_order": {"agree": 1, "disagree": 0}}, "rev-vdW-DF2 against r²SCAN": {"on_each_member's_sign": {"agree": 2, "disagree": 0}, "on_each_pair's_order": {"agree": 1, "disagree": 0}, "mean_difference": 0.235, "mean_absolute_difference_as_percent_of_the_mean_size": 5.5, "mean_absolute_difference_in_changes_between_members_as_percent_of_their_mean_size": 45.1}}}]}